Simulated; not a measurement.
{"formula": "Ni5RhSe8", "space_group": "F-43m", "property": "plasma frequency and Fermi velocity", "method": {"name": "r²SCAN", "program": "The DFT code and BoltzTraP2 26.3.1", "known_error": "In our tests on 28 metals, its plasma frequencies missed the measured ones by 13% in the median and were mostly too high, most of all in the magnets Fe and FeSn, at 1.7 and 2.6 times the measured."}, "notes": ["BoltzTraP2 interpolated the bands from 45 irreducible k-points. The sums over the Fermi surface are at 300 K, without spin–orbit coupling. The plasma frequency is Drude's, unscreened. All electrons are taken to have one mean free path λ, which isn't calculated. Correlations that make electrons heavier are left out.", "These are the figures of the magnetic order that is given, and can change much with that order."], "caution": "The crystal's structure or ground state is in some doubt; see the notes after the results.", "structure": {"cell": {"a": 10.002}, "sites": [["Ni", "4a", 0, 0, 0], ["Ni", "16e", 0.6255, 0.6255, 0.6255], ["Rh", "4c", 0.25, 0.25, 0.25], ["Se", "16e", 0.3863, 0.3863, 0.3863], ["Se", "16e", 0.8667, 0.8667, 0.8667]], "relaxed_in": "r²SCAN", "starting_structure": "a calculated one from the Alexandria database"}, "values": {"plasma_frequency_eV": 3.46, "rms_fermi_velocity_1e5_m_per_s": 4.39, "resistivity_times_mean_free_path_1e-16_ohm_m2": 19.2, "spin_polarisation_of_current_percent": 23}, "ground_state": {"method": "r²SCAN", "program": "dft", "energy_above_hull_meV_per_atom": 36, "magnetic_order": "ferrimagnetic", "kind_of_order_is_decided_in_this_method": false}, "notes_on_the_results": {"notes": ["The mean plasma frequency is 2.71 eV for the majority spin and 2.15 eV for the minority spin, which add in squares. In these sums the two spins have 0.27 and 0.15 states per eV and atom, with root-mean-square velocities of 4.32 and 4.52 × 10⁵ m/s. With one relaxation time, the current's spin polarisation is 23%, in favour of the majority spin.", "The remaining notes are on the crystal's structure and ground state.", "The magnetic order is undecided, since the lowest states are too close to rank with confidence. DFT often gives a metal weak moments that the real one lacks, so this one's may not be real."]}, "run_times": {"this_property": ["r²SCAN single point with band energies, 3 runs (14 atoms, 7×7×7 k-mesh, spin-polarised): from 32 s (bands at 45 k-points) to 4.2 min (bands at 320 k-points) on 16 vCPUs (Intel Xeon), summing to 5.4 min.", "BoltzTraP2, band interpolation and Boltzmann transport, 2 runs (14 atoms, 12 bands): 6 s (20 irreducible k-points) and 7 s (45 irreducible k-points) on 4 vCPUs (AMD EPYC).", "Together these used 88 vCPU-minutes."]}}